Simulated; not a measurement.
{"formula": "HfZr3Pd2", "space_group": "P4mm", "property": "relaxed structure and formation energy", "method": {"name": "r²SCAN", "program": "dft", "known_error": "On alloys and other crystals with few anions or none in our tests, it missed measured formation enthalpies by 0.05 eV per atom and volumes by 1.5% on average. Its competing phases and elements may have used any of our builds. Put on one zero, their energies agreed within 0.13 meV per atom in nine of ten, but about one magnetic run in fifty ended in another state."}, "notes": ["A learned potential took the relaxation's first steps, and DFT finished it. No distortion of lower symmetry was looked for, except any that an order of spins or orbitals brings, so the crystal may be unstable against one.", "The values with spin–orbit coupling rest on a further run, with no atom moved. All the others leave it out.", "The hull is built from a list of measured and predicted phases of these elements, in the same method. Most of those were relaxed by a learned potential and then loosely by DFT, which in a few left the potential's cell as it was.", "In our tests the cohesive energies of 22 transition metals missed by 0.4 eV per atom on average, and a compound carries its elements' errors in proportion.", "The states at the Fermi level are averaged over about 0.1 eV.", "A label such as Zr1 counts that element's sites, in the structure's order.", "The formation energy is relative to hcp Hf, ω-Zr (lower in r²SCAN than its usual form) and fcc Pd (ferromagnetic in r²SCAN, unlike the real metal; the moments lower that metal by about 10 meV per Pd atom).", "Our list of phases has no other structure of this formula, so none was compared."], "structure": {"cell": {"a": 3.32, "c": 10.792}, "sites": [["Hf", "1a", 0, 0, 0], ["Zr", "1a", 0, 0, 0.3119], ["Zr", "1b", 0.5, 0.5, 0.4997], ["Zr", "1b", 0.5, 0.5, 0.8157], ["Pd", "1a", 0, 0, 0.6559], ["Pd", "1b", 0.5, 0.5, 0.1515]], "relaxed_in": "r²SCAN", "before_relaxation": {"source": "a calculated one from the Open Quantum Materials Database", "space_group": "P4mm", "cell": {"a": 3.331, "c": 10.77}, "sites": [["Hf", "1a", 0, 0, 0], ["Zr", "1a", 0, 0, 0.3124], ["Zr", "1b", 0.5, 0.5, 0.4988], ["Zr", "1b", 0.5, 0.5, 0.8159], ["Pd", "1a", 0, 0, 0.6551], ["Pd", "1b", 0.5, 0.5, 0.1517]]}}, "values": {"formation_energy_eV_per_atom": -0.497, "energy_above_hull_meV_per_atom": 0, "cohesive_energy_eV_per_atom": 5.77, "band_gap_eV": 0.0, "states_at_fermi_level_per_eV_per_atom": 0.6, "unenhanced_sommerfeld_coefficient_mJ_per_K2_per_mol_of_atoms": 1.42, "density_g_per_cm3": 9.29, "volume_Å3_per_atom": 19.82, "magnetic_order": "none", "formation_energy_with_spin_orbit_eV_per_atom": -0.497, "band_gap_with_spin_orbit_eV": 0.0, "states_at_fermi_level_with_spin_orbit_per_eV_per_atom": 0.6, "dimensions_of_bonding": 3, "is_polar": true, "nearest_neighbours_Å": {"Hf–Pd": 2.86, "Zr–Pd": 2.89}, "neighbours": {"Hf": "4 Pd at 2.86 Å, 5 Zr (4 at 3.08 and 1 at 3.37 Å) and 4 Hf at 3.32 Å", "Zr1": "4 Pd at 2.92 Å, 8 Zr (4 at 3.10 and 4 at 3.32 Å) and 1 Hf at 3.37 Å", "Zr2": "4 Pd at 2.89 Å and 9 Zr (4 at 3.10, 4 at 3.32 and 1 at 3.41 Å)", "Zr3": "4 Pd at 2.91 Å, 4 Hf at 3.08 Å and 5 Zr (4 at 3.32 and 1 at 3.41 Å)", "Pd1": "8 Zr (4 at 2.89 and 4 at 2.91 Å) and 4 Pd at 3.32 Å", "Pd2": "4 Hf at 2.86 Å, 4 Zr at 2.92 Å and 4 Pd at 3.32 Å"}, "lowest_mixture_of_other_formulas": [{"formula": "Zr2Pd", "space_group": "I4/mmm", "share_of_atoms": 0.5, "formation_energy_eV_per_atom": -0.49, "structure_is_from": "the Materials Project"}, {"formula": "HfZrPd", "space_group": "I4mm", "share_of_atoms": 0.5, "formation_energy_eV_per_atom": -0.505, "structure_is_from": "Alexandria"}], "energy_above_that_mixture_meV_per_atom": 0}, "notes_on_the_results": {"notes": ["The relaxed crystal is itself among the listed phases, one from OQMD.", "No lower state came from starting with parallel or opposed spins."]}, "run_times": {"relaxation_and_ground_state": ["The learned potential PET-MAD, first guess at the structure, which DFT may not use (6 atoms): 13 s on 4 vCPUs (Intel Xeon).", "r²SCAN single point, 11 runs: from 9 s (6 atoms, 100 k-points, spin-polarised) to 43 s (12 atoms, 128 k-points, spin-polarised, light settings) on 4 vCPUs (AMD EPYC), summing to 3.4 min.", "r²SCAN relaxation (6 atoms, 324 k-points, 5 steps): 22 s on 4 vCPUs (AMD EPYC).", "r²SCAN single point with band energies (6 atoms, 392 k-points, bands at 198 k-points): 32 s on 4 vCPUs (AMD EPYC).", "r²SCAN single point with density of states (6 atoms, 144 k-points, 1,152-point k-mesh for the density of states): 17 s on 4 vCPUs (AMD EPYC).", "r²SCAN+SOC single point with density of states (6 atoms, 144 k-points, 1,152-point k-mesh for the density of states): 20 s on 16 vCPUs (AMD EPYC).", "Together these used 24 vCPU-minutes."]}}